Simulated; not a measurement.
{"formula": "Sr2CuRhO6", "space_group": "I4/m", "property": "band gap", "method": {"name": "HSE06, without phonons or spin–orbit coupling", "program": "dft", "known_error": "In our tests HSE06 and r²SCAN disagreed on which magnets are half-metals, as on Co₂MnSi and Co₂FeSi, and we have no test of one spin's gap against measurement."}, "notes": ["HSE06 exaggerates a metal's splitting of the spins, and can make a half-metal of one that really has no such gap, or no moments.", "The calculation keeps the crystal's symmetry, so it could miss a gap that needs orbitals or charges to order, or atoms to pair.", "Spin–orbit coupling, which is left out, can open a gap in a partly filled 4d or 5d shell.", "The remaining notes are on the crystal's structure and ground state.", "Without a U, r²SCAN can turn an insulating oxide or halide with moments into a metal.", "r²SCAN can give a metal moments that are too large, or that the real one lacks, and can choose the wrong order."], "caution": "The crystal's structure or ground state is in some doubt; see the notes after the results.", "values": {"band_gap_eV": 0.0, "gap_of_one_spin_eV": 3.27}, "structure": {"cell": {"a": 5.428, "c": 8.121}, "sites": [["Sr", "4d", 0, 0.5, 0.25], ["Cu", "2a", 0, 0, 0], ["Rh", "2b", 0, 0, 0.5], ["O", "4e", 0, 0, 0.2602], ["O", "8h", 0.2031, 0.3004, 0]], "relaxed_in": "r²SCAN", "starting_structure": "a calculated one from the Alexandria database"}, "ground_state": {"method": "r²SCAN", "program": "dft", "energy_above_hull_meV_per_atom": 25, "band_gap_eV": 0.0, "magnetic_order": "ferromagnetic"}, "notes_on_the_results": {"notes": ["It is a half-metal in HSE06: the majority spin has a gap of 3.27 eV, with the Fermi level about 0.9 eV above the gap's lower edge.", "In r²SCAN it is a half-metal too.", "The remaining notes are on the crystal's structure and ground state.", "The Cu and Rh ions lie on a symmetry axis and, by a rough count from the net moment, may have their d level partly filled, and no run started from a Jahn–Teller distortion that alternates from ion to ion. So r²SCAN could have missed a gap that needs such a distortion, or an order of the orbitals or charges.", "The ground state leaves out spin–orbit coupling, which is strong on Rh, and can change or remove the moments, and with them the order and any gap."]}, "run_times": {"this_property": ["HSE06 single point with band energies, 2 runs (10 atoms, 5×5×5 k-mesh, bands at 12 k-points, spin-polarised): 45 to 47 s each on 16 vCPUs (AMD EPYC).", "PBEsol+U single point, 6 runs (10 atoms, 3×3×3 k-mesh, spin-polarised): 6 to 8 s each on 4 vCPUs (AMD EPYC), summing to 43 s.", "PBEsol+U search for the lowest filling of the orbitals (10 atoms, 3×3×3 k-mesh, spin-polarised, light settings): 41 s on 4 vCPUs (AMD EPYC).", "Together these used 30 vCPU-minutes."]}}